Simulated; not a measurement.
{"formula": "Ti3Ni2Ir2", "space_group": "C2/m", "property": "plasma frequency and Fermi velocity", "method": {"name": "r²SCAN", "program": "The DFT code and BoltzTraP2 26.3.1", "known_error": "In our tests on 28 metals, its plasma frequencies missed the measured ones by 13% in the median and were mostly too high, most of all in the magnets Fe and FeSn, at 1.7 and 2.6 times the measured."}, "notes": ["BoltzTraP2 interpolated the bands from 1640 irreducible k-points. The sums over the Fermi surface are at 300 K, without spin–orbit coupling. The plasma frequency is Drude's, unscreened. All electrons are taken to have one mean free path λ, which isn't calculated. Correlations that make electrons heavier are left out."], "values": {"plasma_frequency_eV": 2.9, "rms_fermi_velocity_1e5_m_per_s": 2.6, "resistivity_times_mean_free_path_1e-16_ohm_m2": 16.4, "lowest_plasma_frequency_eV": 2.78, "highest_plasma_frequency_eV": 3.02, "resistivity_times_mean_free_path_along_best_axis_1e-16_ohm_m2": 15.1, "resistivity_times_mean_free_path_along_worst_axis_1e-16_ohm_m2": 17.8}, "structure": {"cell": {"a": 8.095, "b": 3.91, "c": 6.201, "beta": 101.11}, "sites": [["Ti", "2a", 0, 0, 0], ["Ti", "4i", 0.4012, 0, 0.3006], ["Ni", "4i", 0.1375, 0, 0.4335], ["Ir", "4i", 0.3021, 0, 0.8555]], "relaxed_in": "r²SCAN", "starting_structure": "a calculated one from the Alexandria database"}, "ground_state": {"method": "r²SCAN", "program": "dft", "energy_above_hull_meV_per_atom": 106, "magnetic_order": "none"}, "notes_on_the_results": {"notes": ["The plasma frequency is 3.02 eV at 9° from [101], 2.90 along b and 2.78 at 6° from [10−1], with a root mean square of 2.90. On their own k-mesh, these sums have 0.65 states per eV and atom at the Fermi level.", "The resistivity times λ is 15.1 × 10⁻¹⁶ Ω m² at 21° from [101], 16.4 along b and 17.8 at 6° from [10−1], with a harmonic mean of 16.4."]}, "run_times": {"this_property": ["r²SCAN single point with band energies, 6 runs (7 atoms, 480 k-points): from 7 s (bands at 614 k-points) to 19 s (bands at 320 k-points) on 16 vCPUs, summing to 77 s.", "BoltzTraP2, band interpolation and Boltzmann transport, 3 runs (7 atoms): from 3 s (5 bands, 218 irreducible k-points) to 12 s (6 bands, 1,640 irreducible k-points) on 4 vCPUs (AMD EPYC), summing to 19 s.", "Together these used 22 vCPU-minutes."]}}